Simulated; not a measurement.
{"formula": "BaYCuCoO5", "space_group": "P4/nmm", "property": "relaxed structure and formation energy", "method": {"name": "r²SCAN+U (U = 2.3 eV on Co)", "program": "dft", "known_error": "On oxides and halides with a U in our tests, it missed measured formation enthalpies by 0.03 eV per atom and volumes by 1% on average. Its competing phases and elements may have used any of our builds. Put on one zero, their energies agreed within 0.13 meV per atom in nine of ten, but about one magnetic run in fifty ended in another state."}, "notes": ["A learned potential took the relaxation's first steps, and DFT finished it. No distortion of lower symmetry was looked for, except any that an order of spins or orbitals brings, so the crystal may be unstable against one.", "The hull is built from a list of measured and predicted phases of these elements, in the same method. Most of those were relaxed by a learned potential and then loosely by DFT, which in a few left the potential's cell as it was.", "The energies of the metals with a U, and of O₂, F₂ and Cl₂, each have a shift that is fitted to measured formation enthalpies.", "A label such as O1 counts that element's sites, in the structure's order.", "The relaxed crystal is itself among the listed phases, one from the Materials Project.", "r²SCAN binds monovalent Cu in oxides too weakly against divalent Cu and the metal, by about 0.1 eV for each Cu atom in our test against measurement. So it makes Cu₂O unstable against CuO and Cu, though the real one is stable.", "Its gap is called direct or indirect in the zone of the magnetic cell, which is twice as large as the crystal's primitive cell and folds its bands.", "r²SCAN+U can choose the wrong magnetic order, or give one to a crystal that really has none."], "caution": "Some of these results are doubtful; see the notes after them.", "values": {"formation_energy_eV_per_atom": -2.323, "energy_above_hull_meV_per_atom": 8, "band_gap_eV": 0.89, "gap_is_direct": false, "least_direct_gap_eV": 1.39, "density_g_per_cm3": 6.29, "volume_Å3_per_atom": 12.57, "magnetic_order": "antiferromagnetic", "kind_of_order_is_decided_in_this_method": true, "net_moment_μB_per_formula_unit": 0.0, "dimensions_of_bonding": 3, "is_polar": false, "nearest_neighbours_Å": {"Co–O": 1.79, "Cu–O": 1.96, "Y–O": 2.4, "Ba–O": 2.74}, "neighbours": {"Ba": "12 O (4 at 2.74 and 8 at 3.05 Å) [BaO₁₂ cuboctahedron]", "Y": "8 O at 2.40 Å [YO₈ cube]", "Cu": "5 O (4 at 1.96 and 1 at 2.25 Å) [CuO₅ square pyramid]", "Co": "5 O (1 at 1.79 and 4 at 1.98 Å) [CoO₅ square pyramid]", "O1": "1 Co at 1.79 Å, 1 Cu at 2.25 Å (Co–O–Cu 180°) and 4 Ba at 2.74 Å", "O2": "1 Cu at 1.96 Å, 1 Co at 1.98 Å (Cu–O–Co 160°), 2 Y at 2.40 Å and 2 Ba at 3.05 Å"}, "shortest_distances_of_other_pairs_Å": {"Y–Cu": 3.18, "Y–Co": 3.32, "Ba–Co": 3.33, "Ba–Cu": 3.49, "Cu–Co": 3.49, "Ba–Y": 3.76, "Ba–Ba": 3.88, "Y–Y": 3.88}, "lowest_mixture_of_other_formulas": [{"formula": "Ba2YCu4O8", "space_group": "Cmmm", "share_of_atoms": 0.385, "formation_energy_eV_per_atom": -1.978, "structure_is_from": "the Materials Project"}, {"formula": "Ba6Y2Co4O15", "space_group": "P2/c", "share_of_atoms": 0.231, "formation_energy_eV_per_atom": -2.565, "structure_is_from": "the Materials Project"}, {"formula": "Co3O4", "space_group": "Fd-3m", "share_of_atoms": 0.179, "formation_energy_eV_per_atom": -1.309, "structure_is_from": "the Materials Project"}, {"formula": "Y2O3", "space_group": "Ia-3", "share_of_atoms": 0.128, "formation_energy_eV_per_atom": -3.96, "structure_is_from": "the Materials Project"}, {"formula": "BaY2CuO5", "space_group": "Pnma", "share_of_atoms": 0.077, "formation_energy_eV_per_atom": -3.069, "structure_is_from": "the Materials Project"}], "energy_above_that_mixture_meV_per_atom": 8}, "structure": {"origin_choice": 2, "cell": {"a": 5.481, "c": 7.53}, "sites": [["Ba", "2a", 0.75, 0.25, 0], ["Y", "2b", 0.75, 0.25, 0.5], ["Cu", "2c", 0.25, 0.25, 0.2864], ["Co", "2c", 0.25, 0.25, 0.7498], ["O", "2c", 0.25, 0.25, 0.9881], ["O", "8j", 0.0015, 0.0015, 0.6871]], "relaxed_in": "r²SCAN+U (U = 2.3 eV on Co)", "before_relaxation": {"source": "a calculated one from the Alexandria database", "space_group": "P4/nmm", "origin_choice": 2, "cell": {"a": 5.525, "c": 7.668}, "sites": [["Ba", "2a", 0.75, 0.25, 0], ["Y", "2b", 0.75, 0.25, 0.5], ["Cu", "2c", 0.25, 0.25, 0.29], ["Co", "2c", 0.25, 0.25, 0.7485], ["O", "2c", 0.25, 0.25, 0.9836], ["O", "8j", 0.0023, 0.0023, 0.6855]]}}, "notes_on_the_results": {"notes": ["One compound that might be among its lowest competing phases, Cu₅Co₁₉O₃₂ (structure by analogy, space group R3m, with 56 atoms in its primitive cell), went uncalculated, so the energy above the hull may be too low.", "Through its 12 O, Ba shares faces with 4 Ba, 2 Y, 4 Cu and 4 Co, and corners with 4 Ba and 8 Y. Through its 8 O, Y shares faces with 2 Ba, edges with 4 Y, 4 Cu and 4 Co, and corners with 8 Ba. Through its 5 O, Cu shares faces with 4 Ba, edges with 4 Y, and corners with 5 Co. Through its 5 O, Co shares faces with 4 Ba, edges with 4 Y, and corners with 5 Cu.", "The formation energy is relative to bcc Ba, hcp Y (ferromagnetic in r²SCAN, unlike the real metal; the moments lower that metal by about 40 meV per Y atom), fcc Cu, Co's fitted energy and O₂'s fitted energy.", "Another structure of this formula, one from the Materials Project in space group P4mm, lies 6 meV per atom below the crystal. That structure has a formation energy of −2.330 eV per atom and 12.7 Å³ per atom, and is listed with 9 atoms in its primitive cell. On its own mesh of k-points, that structure's gap is 0.7 eV in r²SCAN+U (a full calculation may find another magnetic order, and a gap that differs by about 1 eV).", "Occupations of the d shells' natural orbitals, out of 1 for each spin, with U = 2.3 eV on Co: Co, majority 1.00 × 3, 0.99, 0.98 and minority 1.00, 0.40, 0.24, 0.22 × 2.", "The electrons with a U may settle in several states, and this is the lowest that a search found in this cell.", "The crystal has moments on Cu, which has no U, and in our tests on such compounds the gap in r²SCAN+U was typically a third of HSE06's."]}, "run_times": {"relaxation_and_ground_state": ["The learned potential PET-OMat, first guess at the structure, which DFT may not use (18 atoms): 8 s on 4 vCPUs (AMD EPYC).", "r²SCAN+U single point, 2 runs (18 atoms, spin-polarised): 32 s (36 k-points) and 42 s (96 k-points, light settings) on 4 vCPUs (AMD EPYC).", "r²SCAN+U search for the lowest filling of the orbitals, 2 runs (spin-polarised, light settings): 21 s (36 atoms, 9 k-points) and 2.0 min (18 atoms, 18 k-points) on 4 vCPUs (AMD EPYC).", "r²SCAN+U single point, 8 runs: from 13 s (18 atoms, 96 k-points, light settings) to 29 s (36 atoms, 16 k-points, spin-polarised, light settings) on 4 vCPUs (AMD EPYC), summing to 2.7 min.", "r²SCAN+U single point, 8 runs (spin-polarised): from 15 s (18 atoms, 245 k-points) to 32 s (36 atoms, 100 k-points) on 16 vCPUs (AMD EPYC), summing to 2.9 min.", "r²SCAN+U relaxation, 5 runs: from 11 s (18 atoms, 96 k-points, 6 steps) to 38 s (36 atoms, 50 k-points, spin-polarised, 6 steps) on 16 vCPUs, summing to 1.8 min.", "r²SCAN+U single point with band energies, 4 runs (36 atoms, 100 k-points, spin-polarised): from 20 s (bands at 4 k-points) to 43 s (bands at 42 k-points) on 16 vCPUs (AMD EPYC), summing to 2.2 min.", "Together these used 2.3 vCPU-hours."]}}